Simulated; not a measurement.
{"formula": "RbKGeBr4", "space_group": "I4mm", "property": "spin–orbit splittings at the band edges", "method": {"name": "r²SCAN with spin–orbit coupling", "program": "dft", "known_error": "In our tests on 11 semiconductors with no atom heavier than tellurium, r²SCAN's split-off energies were typically 5% under the measured ones (in Carrier and Wei, arXiv:cond-mat/0403409), while its gaps are usually too narrow, and its spin splittings have had only one test against measurement (Sakano et al., arXiv:1205.3005)."}, "notes": ["The bands, and so the gap, were made self-consistent with spin–orbit coupling, with no atom moved.", "Coordinates of k are in the reciprocal axes of the conventional cell.", "The remaining notes are on the crystal's structure and ground state.", "The gap of a halide in r²SCAN+rVV10 is typically 25 to 35% too narrow, by our tests."], "values": {"r²SCAN_gap_without_the_coupling_eV": 1.2, "r²SCAN_gap_with_the_coupling_eV": 1.13, "valence_top_at": "zone-boundary point k = (0.5, 0.5, 0)", "conduction_bottom_at": "zone-boundary point k = (0.5, 0.5, 0)", "valence_spin_splitting_meV": 0, "valence_spin_splitting_coefficient_α_eV_Å": 0.12, "conduction_spin_splitting_meV": 0, "conduction_spin_splitting_coefficient_α_eV_Å": 0.11}, "structure": {"cell": {"a": 5.393, "c": 16.802}, "sites": [["Rb", "2a", 0, 0, 0], ["K", "2a", 0, 0, 0.2775], ["Ge", "2a", 0, 0, 0.6407], ["Br", "2a", 0, 0, 0.4701], ["Br", "2a", 0, 0, 0.8025], ["Br", "4b", 0, 0.5, 0.1418]], "relaxed_in": "r²SCAN+rVV10", "starting_structure": "a calculated one from the Alexandria database"}, "ground_state": {"method": "r²SCAN+rVV10", "program": "dft", "energy_above_hull_meV_per_atom": 46, "magnetic_order": "none"}, "notes_on_the_results": {"notes": ["Without the coupling, neither edge is a threefold level that lies clear of the other bands, so no split-off energy is given.", "Spins at the valence edge: the band's two branches lie within 1 meV of each other. Near the zone-boundary point k = (0.5, 0.5, 0) they part by 2αk, with a linear coefficient α of 0.12 eV Å along [1 1 0], 0.09 along [1 −1 0], and next to nothing at right angles to both. The spins circle round the point at right angles to k, in Rashba's pattern. Their component along any one axis makes up at most 62% of their squared length, with each direction of k weighted by its splitting squared. The points that are equivalent to it, or nearly, have other axes, and over them all the share is 50%. Rashba's pattern makes up 98% of the spins' squared length, with the same weights.", "Spins at the conduction edge: the band's two branches lie within 1 meV of each other. Near the zone-boundary point k = (0.5, 0.5, 0) they part by 2αk, with a linear coefficient α of 0.11 eV Å along [1 1 0], 0.06 along [1 −1 0], and next to nothing at right angles to both. The spins turn the opposite way to k as k goes round the point, in Dresselhaus's pattern. Their component along any one axis makes up at most 74% of their squared length, with each direction of k weighted by its splitting squared. The points that are equivalent to it, or nearly, have other axes, and over them all the share is 50%. Rashba's pattern makes up 6% of the spins' squared length, with the same weights."]}, "run_times": {"this_property": ["r²SCAN single point, 2 runs (7 atoms): 7 s (36 k-points) and 9 s (147 k-points) on 4 vCPUs (Intel Xeon).", "r²SCAN single point with band energies, 4 runs (7 atoms, 36 k-points): from 8 s (bands at 7 k-points) to 17 s (bands at 51 k-points) on 4 vCPUs (Intel Xeon), summing to 47 s.", "r²SCAN+SOC single point with band energies (7 atoms, 36 k-points, with a search for the band edges over many further k-points): 8 s on 16 vCPUs (AMD EPYC).", "Together these used 6.3 vCPU-minutes."]}}